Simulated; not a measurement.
{"formula": "AlTaO4", "space_group": "Pnc2", "property": "spin–orbit splittings at the band edges", "method": {"name": "r²SCAN with spin–orbit coupling", "program": "dft", "known_error": "In our tests on 11 semiconductors with no atom heavier than tellurium, r²SCAN's split-off energies were typically 5% under the measured ones (in Carrier and Wei, arXiv:cond-mat/0403409), while its gaps are usually too narrow, and its spin splittings have had only one test against measurement (Sakano et al., arXiv:1205.3005)."}, "notes": ["The bands, and so the gap, were made self-consistent with spin–orbit coupling, with no atom moved.", "Coordinates of k are in the reciprocal axes of the conventional cell.", "The remaining notes are on the crystal's structure and ground state.", "In a wide-gap oxide of Ti, V, Nb, Ta, Mo or W, the gap in r²SCAN is typically 0 to 15% below the measured edge of absorption, by our tests."], "structure": {"cell": {"a": 4.836, "b": 4.583, "c": 5.467}, "sites": [["Al", "2a", 0, 0, 0], ["Ta", "2b", 0.5, 0, 0.3481], ["O", "4c", 0.1715, 0.2343, 0.271], ["O", "4c", 0.3202, 0.7166, 0.5442]], "relaxed_in": "r²SCAN", "starting_structure": "a calculated one from the Alexandria database"}, "values": {"r²SCAN_gap_without_the_coupling_eV": 4.15, "r²SCAN_gap_with_the_coupling_eV": 4.05, "valence_top_at": "Γ", "conduction_bottom_at": "near k = (0.5, 0.21, 0)", "valence_spin_splitting_meV": 0, "valence_spin_splitting_coefficient_α_eV_Å": "under 0.05", "conduction_spin_splitting_meV": 45}, "ground_state": {"method": "r²SCAN", "program": "dft", "energy_above_hull_meV_per_atom": 40, "magnetic_order": "none"}, "notes_on_the_results": {"notes": ["Without the coupling, neither edge is a threefold level that lies clear of the other bands, so no split-off energy is given.", "Spins at the valence edge: the band's two branches lie within 1 meV of each other. Near Γ they have no splitting that is linear in k, or one with a coefficient under 0.05 eV Å. The fit gives about 0.020, which is too small to be resolved here.", "Spins at the conduction edge: the band's two branches lie 45 meV apart, with their spins along [1 0 0]. The edge is a valley away from the k-points at which time reversal makes them meet, so it has no linear coefficient. Of such points the band comes nearest to the edge at the zone-boundary point k = (0.5, 0, 0), 42 meV higher, near which its branches part by 2αk, with α of 0.35 eV Å along [1 0 0], 0.12 along [0 1 0], and next to nothing at right angles to both.", "The remaining notes are on the crystal's structure and ground state.", "The crystal lies 40 meV per atom above another structure of this formula, a measured one (COD 9004254) in space group Pbcn."]}, "run_times": {"this_property": ["r²SCAN+SOC single point with band energies (12 atoms, 96 k-points, with a search for the band edges over many further k-points): 16 s on 16 vCPUs (AMD EPYC)."]}}